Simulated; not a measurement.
{"material": "amorphous Hf₇₉Zr₁₁Lu₁₀ oxide", "nominal_atomic_percent": {"Hf": 26.78, "Lu": 3.39, "O": 66.1, "Zr": 3.73}, "how_its_cells_were_made": "The learned potential PET-MAD-S 1.6 cooled 6 melts of about 100 atoms (starting temperature 4200 to 4500 K) at 98 to 290 K/ps, with its pressure corrected to DFT's, to 45% of their starting temperature, and then to 300 K in a few ps. VASP, in r²SCAN+rVV10 without spin, then relaxed each glass's atoms and volume at 0 K. Springs kept the hot anions from pairing. So fast a quench leaves more disorder than a real glass has, and the composition may really crystallise or unmix.", "cell": "Number 3 of 5. One cell's values scatter about the glass's.", "atoms_in_the_cell": {"Hf": 27, "Lu": 2, "O": 65, "Zr": 4}, "structure": {"method": "A learned potential's quench, last relaxed in r²SCAN+rVV10 by our DFT code.", "cubic_cell_side_angstrom": 10.543, "positions_angstrom": {"Hf": [[8.97, 1.31, 7.29], [4.99, 1.6, 1.94], [1.45, 1.09, 1.17], [8.19, 5.93, 8.0], [1.95, 3.11, 6.91], [10.21, 8.78, 5.8], [6.18, 4.47, 0.22], [0.71, 1.2, 4.48], [2.16, 6.96, 3.3], [3.43, 3.03, 9.82], [7.89, 0.37, 3.97], [10.05, 6.52, 0.35], [10.15, 3.51, 2.48], [2.66, 7.78, 0.42], [10.49, 5.24, 5.04], [1.56, 6.15, 8.17], [4.47, 0.4, 8.07], [8.18, 1.08, 0.48], [7.86, 3.47, 4.71], [2.83, 4.09, 2.37], [0.97, 9.83, 9.26], [8.44, 9.06, 8.85], [2.85, 8.79, 6.44], [4.84, 9.02, 3.45], [4.72, 5.59, 5.5], [4.91, 6.76, 8.62], [9.8, 9.01, 2.18]], "Lu": [[5.96, 3.34, 7.73], [10.53, 3.24, 9.65]], "O": [[0.91, 7.6, 9.71], [1.03, 4.97, 3.2], [6.13, 7.79, 2.38], [6.15, 5.72, 7.21], [8.69, 7.2, 9.65], [10.37, 3.18, 4.83], [6.43, 4.81, 4.57], [7.54, 10.24, 7.33], [6.76, 7.85, 8.48], [5.56, 10.14, 1.71], [3.38, 8.29, 2.24], [4.73, 4.5, 9.12], [7.16, 10.04, 10.08], [8.72, 1.77, 9.21], [8.62, 7.84, 6.86], [10.03, 9.95, 7.8], [0.47, 7.21, 4.6], [3.08, 6.51, 9.42], [8.86, 5.23, 6.2], [5.57, 1.46, 6.79], [1.97, 4.1, 8.74], [3.47, 5.49, 3.92], [10.22, 5.41, 8.79], [6.48, 1.9, 4.18], [9.68, 9.62, 0.02], [3.52, 6.56, 6.94], [1.79, 3.31, 0.64], [4.12, 2.87, 3.33], [7.49, 4.39, 9.15], [0.52, 10.53, 2.8], [4.42, 8.57, 10.06], [8.22, 10.35, 2.1], [3.43, 1.35, 0.75], [3.07, 1.89, 8.08], [3.36, 8.08, 4.64], [8.73, 7.28, 1.78], [0.18, 2.36, 7.41], [4.84, 8.7, 7.31], [6.77, 2.32, 1.04], [2.7, 5.97, 1.48], [1.25, 9.95, 5.46], [6.84, 5.06, 1.96], [2.68, 9.73, 8.32], [5.86, 6.44, 10.46], [2.33, 2.01, 5.29], [1.39, 5.01, 6.39], [1.84, 9.71, 0.53], [8.77, 2.19, 3.28], [5.97, 7.29, 4.87], [1.37, 2.39, 2.87], [9.85, 4.62, 0.8], [6.37, 9.83, 4.73], [5.21, 1.9, 9.32], [4.13, 0.39, 3.51], [9.42, 0.53, 5.36], [3.75, 0.02, 6.11], [4.27, 3.72, 6.2], [4.45, 3.68, 1.01], [0.75, 7.6, 1.76], [9.0, 8.91, 4.09], [1.02, 1.21, 9.73], [9.97, 2.0, 1.01], [8.94, 4.93, 3.57], [7.83, 2.76, 6.57], [1.07, 7.83, 7.06]], "Zr": [[7.3, 6.36, 3.24], [6.63, 8.58, 6.39], [6.11, 8.53, 0.49], [4.44, 1.68, 5.09]]}}, "density": {"method": "The volume that VASP's r²SCAN+rVV10 gave after the learned potential's quench.", "known_error": "It was 4% from the measured density (root mean square) in 45 oxide glasses and dense films.", "g_per_cm3": 9.31}, "thermal_conductivity": {"method": "Calculated by the harmonic theory of Allen and Feldman, in r²SCAN+rVV10 without spin, by our plane-wave PAW DFT code. That relaxed the cell's atoms again at its volume, to 0.003 eV/Å, and found its force constants by perturbation theory, at 500 eV and Γ. They were interpolated to 4×4×4 wavevectors, with the long-ranged forces of the Born charges. A mode's diffusivity sums its couplings to the others by the heat flux, and we gave that sum's delta function a Gaussian's standard deviation of 1.1 meV, which is four spacings of the lower half of the modes. The modes have Bose–Einstein statistics, and the structure is frozen at every temperature. Anharmonicity, the long free paths of sound waves, any electrons' heat and a film's interfaces are left out.", "known_error": "It usually reads low, and it failed its check on films. For about 55 bulk oxide glasses at room temperature, it gave a median 0.8 of the measured value, and 0.65 to 1.1 for eight in ten. About a quarter of those were measured as diffusivities, which we multiplied by our own heat capacities. For 19 oxide and nitride films the median was 0.8 too, but that range was 0.5 to 1.6, and it predicted the changes between one laboratory's films no better than assuming none. In–Zn and In–Ga–Zn oxides read 0.45 to 0.75, and no oxide of Hf or Zr could be checked. Other temperatures are nearly unchecked, and the cold values can be much lower still, as Si₃N₄'s was at 100 K.", "at_300_k_w_per_m_k": 0.904, "along_x_y_and_z_at_300_k_w_per_m_k": [0.826, 0.918, 0.967], "by_temperature_w_per_m_k": {"100 K": 0.435, "150 K": 0.608, "200 K": 0.74, "250 K": 0.835, "300 K": 0.904, "400 K": 0.988, "500 K": 1.04, "600 K": 1.06}}, "dielectric_response": {"method": "Perturbation theory in r²SCAN+rVV10 by our DFT code, on a shifted 2×2×2 mesh, with the ions' part from the harmonic modes at Γ. One soft mode can dominate that part in a cell.", "known_error": "These weren't themselves checked against measurements. In 356 oxide cells both constants were a median 2% above those of a method in VASP, whose static constant erred by about 25% against measured oxides. That one was 1.6 to 1.8 times too high for five of nine films with much La or Zr, and only 0.4 to 0.6 of the four highest measured constants, those of Nb₂O₅, SrTa₂O₆, LaLuO₃ and a bismuth borate.", "electronic_dielectric_constant": 4.57, "static_dielectric_constant": 22.7, "mean_born_charges_e": {"Hf": 5.08, "Lu": 3.73, "O": -2.55, "Zr": 5.24}}, "notes_on_the_results": {"remarks": ["3 of the 6 melts showed Bragg peaks at first, and ended amorphous only when cooled again, faster.", "One melt gave no relaxation. The relaxation stalled."]}, "run_times": ["r²SCAN+rVV10 relaxation, perturbation theory with a field and Allen–Feldman sums in our DFT code (98 atoms): 744 s on 16 vCPUs (AMD EPYC)."]}